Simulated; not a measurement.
{"material": "amorphous Ga₀.₆Si₀.₄O₁.₄₆N₀.₁₆ on GaN", "family": "amorphous insulators on GaN and silicon carbide", "design": {"channel": "GaN", "host": "Ga", "guest": "Si", "share": 0.4, "nitrogen": 0.1}, "what": "one cell of amorphous Ga₀.₆Si₀.₄O₁.₄₆N₀.₁₆", "formula": "Ga27N7O66Si18", "method": "Quenched from the melt with the learned potential PET-MAD, which also gave the vibrations, and relaxed with its cell in r²SCAN (our DFT code). The gap with vibrations is from one snapshot, so its difference from the gap at rest is noisy. A gap is at Γ. It passes over one filled level for every 20 anions, and up to as many empty ones that are spread over fewer than ten atoms. The optical permittivity is from r²SCAN in VASP.", "check_against_measurements": {"summary": "Barriers for holes were compared with 18 photoemission values from three groups, mostly of simple oxides on GaN. A change of insulator within one group's values was 0.63 eV off, against 1.03 eV for predicting no change, but among the metal oxides alone it was hardly better than predicting no change. Barriers for electrons failed the same check (1.6 eV off, no better than no change), and oxynitrides, the interface's own dipole and the other properties are unchecked.", "properties": {"barrier for holes": {"bar": "missed, with an error in a change of 0.63 eV, where 0.5 was allowed and predicting no change gives 1.03", "least_change_taken_as_resolved": "0.65 eV"}}, "failed": {"barrier for electrons": "an error in a change of 1.63 eV, against a bar of 0.50 and 1.60 for predicting no change"}}, "known_limit": "Against 12 measured cases on GaN and SiC, ten of this method's conduction edges were within about 0.8 eV, as often high as low. MgO's was about 3 eV too low, and that of an oxide of Al and Ti 1.5 eV too high. So a change in the barrier for electrons between insulators was no better than predicting none.", "caveats": ["By our own rule, a cell is partly crystallised if its cations' strongest Bragg peak is over half a perfect crystal's. Glassy ones have 0.15 to 0.4 of it, and some lie between.", "The hybrid's gaps of these glasses can miss those of real films by about 2 eV either way. Silica's is 9.9 eV against a measured 8.9 (Afanas'ev and Stesmans, 2000), and MgO's barriers on GaN are 2.3 eV for holes and 0.1 for electrons, against a measured 1.2 and 2.8 (Supardan and colleagues, 2019)."], "quench_ps": 14.4, "partly_crystallised": false, "density_g_cm3": 3.586, "optical_permittivity_zz": 2.823, "gap_ev": {"r2scan": 2.836, "hse06": 3.902, "dielectric_dependent_pbe0": 5.635, "dielectric_dependent_pbe0_with_vibrations": 5.613}, "cations": {"Ga": {"anions_around": 4.111, "median_bond_angstrom": 1.879}, "Si": {"anions_around": 4.0, "median_bond_angstrom": 1.622}}, "largest_force_left_ev_angstrom": 0.052, "structure_from_learned_potential": {"lattice_angstrom": [[11.833, 0.0, 0.0], [0.0, 11.833, 0.0], [0.0, 0.0, 11.833]], "sites_fractional": [["O", 0.0037, 0.1504, 0.8522], ["O", 0.3041, 0.2635, 0.1557], ["N", 0.8265, 0.9497, 0.4874], ["O", 0.9855, 0.8914, 0.156], ["O", 0.6539, 0.4245, 0.2631], ["O", 0.6354, 0.949, 0.6148], ["O", 0.5654, 0.6859, 0.0036], ["Si", 0.1243, 0.0989, 0.9048], ["O", 0.6679, 0.4695, 0.965], ["O", 0.3265, 0.029, 0.5975], ["O", 0.5508, 0.194, 0.6427], ["N", 0.2985, 0.6101, 0.4004], ["O", 0.5962, 0.3307, 0.8274], ["O", 0.4356, 0.5124, 0.9913], ["Ga", 0.8086, 0.6132, 0.7384], ["O", 0.2414, 0.3896, 0.8789], ["Si", 0.4744, 0.5385, 0.6261], ["Ga", 0.1529, 0.318, 0.1704], ["O", 0.1284, 0.1982, 0.4966], ["Si", 0.7488, 0.5272, 0.2693], ["O", 0.15, 0.7415, 0.3122], ["Si", 0.2651, 0.2856, 0.7937], ["Si", 0.3284, 0.8957, 0.6096], ["Ga", 0.5252, 0.3884, 0.97], ["Si", 0.555, 0.3544, 0.3246], ["O", 0.8368, 0.815, 0.3056], ["Ga", 0.9907, 0.5207, 0.1963], ["O", 0.2934, 0.8728, 0.7469], ["O", 0.8763, 0.9634, 0.9223], ["Ga", 0.4771, 0.6342, 0.8841], ["Ga", 0.9533, 0.2904, 0.9028], ["Ga", 0.87, 0.7804, 0.1627], ["O", 0.7523, 0.471, 0.7514], ["O", 0.0201, 0.9671, 0.6676], ["Si", 0.7533, 0.0221, 0.5859], ["Si", 0.4265, 0.2137, 0.143], ["Ga", 0.0997, 0.9265, 0.0503], ["O", 0.2022, 0.3034, 0.6763], ["N", 0.1356, 0.4748, 0.2105], ["O", 0.8443, 0.6341, 0.9012], ["Si", 0.7565, 0.8997, 0.9427], ["O", 0.0751, 0.7335, 0.7398], ["Ga", 0.668, 0.6675, 0.4918], ["N", 0.5138, 0.0752, 0.4383], ["O", 0.0629, 0.9796, 0.3908], ["Ga", 0.4553, 0.5732, 0.3775], ["O", 0.2275, 0.8335, 0.5435], ["O", 0.2745, 0.0864, 0.3407], ["O", 0.1197, 0.0808, 0.0378], ["Si", 0.3844, 0.8451, 0.8507], ["Ga", 0.2754, 0.7708, 0.409], ["Ga", 0.1232, 0.8746, 0.7427], ["Ga", 0.1196, 0.1306, 0.3595], ["O", 0.3422, 0.7236, 0.9068], ["O", 0.929, 0.598, 0.6512], ["O", 0.6924, 0.9928, 0.2894], ["O", 0.6532, 0.9824, 0.9863], ["Si", 0.5133, 0.3026, 0.7149], ["O", 0.3059, 0.6549, 0.1311], ["O", 0.4926, 0.2522, 0.0296], ["Ga", 0.3294, 0.9766, 0.244], ["Ga", 0.565, 0.0761, 0.2837], ["O", 0.7493, 0.5927, 0.3879], ["O", 0.3924, 0.945, 0.942], ["O", 0.9984, 0.7722, 0.5256], ["O", 0.5248, 0.238, 0.246], ["Ga", 0.0841, 0.8764, 0.2756], ["Ga", 0.4631, 0.6191, 0.1163], ["O", 0.4471, 0.8364, 0.5807], ["O", 0.9567, 0.6549, 0.1189], ["O", 0.3462, 0.2556, 0.513], ["O", 0.1072, 0.7828, 0.9861], ["O", 0.7735, 0.8013, 0.0419], ["Si", 0.7213, 0.3966, 0.857], ["O", 0.8034, 0.2997, 0.904], ["Ga", 0.5102, 0.9952, 0.0238], ["O", 0.0721, 0.3363, 0.0185], ["Si", 0.5925, 0.1806, 0.5128], ["O", 0.1323, 0.6052, 0.5642], ["O", 0.2056, 0.9184, 0.176], ["Si", 0.0313, 0.6791, 0.6181], ["O", 0.1192, 0.967, 0.8655], ["O", 0.3363, 0.5384, 0.6163], ["O", 0.8071, 0.0601, 0.703], ["Si", 0.7549, 0.8988, 0.3721], ["O", 0.7277, 0.8324, 0.8293], ["Ga", 0.9251, 0.0232, 0.7873], ["O", 0.7375, 0.6146, 0.163], ["O", 0.5117, 0.5811, 0.7508], ["Ga", 0.7199, 0.6379, 0.0123], ["O", 0.7103, 0.704, 0.6441], ["Ga", 0.9927, 0.6606, 0.9598], ["O", 0.0192, 0.4046, 0.8264], ["O", 0.868, 0.4606, 0.2535], ["N", 0.1179, 0.5669, 0.9531], ["N", 0.5291, 0.602, 0.5125], ["O", 0.5031, 0.8072, 0.8], ["O", 0.1988, 0.4152, 0.4826], ["O", 0.4002, 0.2784, 0.7843], ["Ga", 0.9783, 0.9215, 0.5168], ["Ga", 0.2192, 0.5969, 0.2584], ["Si", 0.1165, 0.4316, 0.9189], ["Ga", 0.5273, 0.9131, 0.4753], ["O", 0.512, 0.4058, 0.6305], ["Ga", 0.3553, 0.1109, 0.4714], ["O", 0.4414, 0.4238, 0.3322], ["N", 0.4519, 0.0587, 0.1597], ["Si", 0.2168, 0.2919, 0.5397], ["O", 0.5139, 0.6405, 0.2532], ["O", 0.0726, 0.2146, 0.2455], ["O", 0.3854, 0.8754, 0.3541], ["Si", 0.2397, 0.5399, 0.5184], ["Ga", 0.6318, 0.8243, 0.7113], ["O", 0.6449, 0.8216, 0.4225], ["O", 0.7195, 0.1372, 0.5191], ["Ga", 0.2212, 0.6722, 0.0003], ["O", 0.5968, 0.2943, 0.4394], ["O", 0.2279, 0.1685, 0.8543]]}, "structure_after_r2scan": {"lattice_angstrom": [[11.884, -0.104, -0.05], [-0.104, 11.837, 0.07], [-0.05, 0.07, 11.663]], "sites_fractional": [["O", 0.0064, 0.152, 0.8474], ["O", 0.3041, 0.262, 0.1515], ["N", 0.8239, 0.9502, 0.4882], ["O", 0.9838, 0.8819, 0.1573], ["O", 0.6528, 0.427, 0.2604], ["O", 0.6333, 0.9499, 0.6139], ["O", 0.5674, 0.6861, 0.0053], ["Si", 0.1229, 0.1015, 0.9094], ["O", 0.6712, 0.471, 0.9664], ["O", 0.3262, 0.0323, 0.5998], ["O", 0.5507, 0.1926, 0.6446], ["N", 0.2993, 0.6089, 0.4035], ["O", 0.5989, 0.3297, 0.8288], ["O", 0.4375, 0.5117, 0.9947], ["Ga", 0.811, 0.6129, 0.7359], ["O", 0.2437, 0.3965, 0.8741], ["Si", 0.4752, 0.5357, 0.6295], ["Ga", 0.1546, 0.3179, 0.1666], ["O", 0.1271, 0.1956, 0.4943], ["Si", 0.7509, 0.5268, 0.2724], ["O", 0.1511, 0.7381, 0.3128], ["Si", 0.2676, 0.2863, 0.7982], ["Si", 0.3259, 0.8988, 0.6087], ["Ga", 0.5275, 0.3918, 0.9701], ["Si", 0.5533, 0.3565, 0.323], ["O", 0.8314, 0.8149, 0.3075], ["Ga", 0.9919, 0.5153, 0.1977], ["O", 0.2926, 0.8713, 0.7468], ["O", 0.8804, 0.9635, 0.9235], ["Ga", 0.4774, 0.6366, 0.8843], ["Ga", 0.9556, 0.291, 0.8973], ["Ga", 0.8671, 0.7693, 0.1674], ["O", 0.7533, 0.4708, 0.7491], ["O", 0.0181, 0.9664, 0.6676], ["Si", 0.7515, 0.0233, 0.5854], ["Si", 0.4256, 0.2133, 0.1396], ["Ga", 0.0942, 0.9239, 0.0501], ["O", 0.2032, 0.2927, 0.6787], ["N", 0.1361, 0.4719, 0.2115], ["O", 0.8448, 0.6354, 0.8997], ["Si", 0.7591, 0.9014, 0.9452], ["O", 0.0705, 0.7364, 0.7402], ["Ga", 0.6675, 0.6684, 0.4919], ["N", 0.5111, 0.0766, 0.4376], ["O", 0.0595, 0.9785, 0.3878], ["Ga", 0.4548, 0.5736, 0.3789], ["O", 0.2249, 0.8389, 0.5392], ["O", 0.2725, 0.0838, 0.339], ["O", 0.1073, 0.0792, 0.0428], ["Si", 0.3863, 0.8428, 0.849], ["Ga", 0.2766, 0.7692, 0.41], ["Ga", 0.1221, 0.877, 0.7454], ["Ga", 0.1183, 0.1277, 0.3562], ["O", 0.3427, 0.7225, 0.9082], ["O", 0.9288, 0.5974, 0.6464], ["O", 0.688, 0.9936, 0.2884], ["O", 0.6586, 0.9844, 0.9899], ["Si", 0.5144, 0.3009, 0.7164], ["O", 0.3067, 0.6541, 0.1324], ["O", 0.4931, 0.2535, 0.0264], ["Ga", 0.3284, 0.9766, 0.2418], ["Ga", 0.5647, 0.0797, 0.2829], ["O", 0.7494, 0.5903, 0.3927], ["O", 0.4005, 0.9433, 0.9388], ["O", 0.9996, 0.7725, 0.5199], ["O", 0.5228, 0.2403, 0.2449], ["Ga", 0.0845, 0.8718, 0.2769], ["Ga", 0.4631, 0.6192, 0.118], ["O", 0.4421, 0.8386, 0.5798], ["O", 0.9597, 0.6505, 0.1201], ["O", 0.3431, 0.2585, 0.5081], ["O", 0.1066, 0.7827, 0.9825], ["O", 0.775, 0.7999, 0.0423], ["Si", 0.7236, 0.3974, 0.858], ["O", 0.807, 0.3033, 0.9074], ["Ga", 0.5156, 0.9961, 0.0246], ["O", 0.0747, 0.336, 0.0133], ["Si", 0.5915, 0.1805, 0.5127], ["O", 0.1362, 0.6095, 0.5685], ["O", 0.2046, 0.9159, 0.174], ["Si", 0.0317, 0.6802, 0.616], ["O", 0.1256, 0.9712, 0.8663], ["O", 0.3372, 0.5361, 0.6224], ["O", 0.8064, 0.0628, 0.7033], ["Si", 0.7513, 0.8993, 0.3714], ["O", 0.7265, 0.836, 0.8304], ["Ga", 0.9255, 0.0247, 0.7855], ["O", 0.7439, 0.6187, 0.1657], ["O", 0.5161, 0.572, 0.7569], ["Ga", 0.7202, 0.6398, 0.0111], ["O", 0.7115, 0.7055, 0.6449], ["Ga", 0.9933, 0.6601, 0.9589], ["O", 0.0216, 0.405, 0.8179], ["O", 0.8678, 0.4596, 0.2578], ["N", 0.1168, 0.5677, 0.9501], ["N", 0.5286, 0.6032, 0.5156], ["O", 0.502, 0.7998, 0.7969], ["O", 0.1944, 0.416, 0.4894], ["O", 0.402, 0.2778, 0.7877], ["Ga", 0.975, 0.9213, 0.5153], ["Ga", 0.2189, 0.5954, 0.2595], ["Si", 0.1181, 0.4339, 0.9125], ["Ga", 0.5227, 0.9123, 0.4703], ["O", 0.5109, 0.4035, 0.629], ["Ga", 0.3548, 0.1136, 0.4699], ["O", 0.4412, 0.426, 0.3277], ["N", 0.4514, 0.0604, 0.1579], ["Si", 0.2148, 0.2896, 0.5398], ["O", 0.5159, 0.6454, 0.2556], ["O", 0.0716, 0.2153, 0.2426], ["O", 0.3877, 0.8746, 0.3518], ["Si", 0.2398, 0.5399, 0.5237], ["Ga", 0.6323, 0.8242, 0.7104], ["O", 0.641, 0.8213, 0.4225], ["O", 0.7174, 0.138, 0.5168], ["Ga", 0.2198, 0.6726, 0.0007], ["O", 0.595, 0.2965, 0.44], ["O", 0.2301, 0.1746, 0.8707]]}, "run_times": ["r²SCAN and HSE06 on the channel's crystal in our DFT code (4 atoms): 11 s on 16 vCPUs (Intel Xeon).", "melt, quench and vibrations of the glass with PET-MAD, 6 runs (118 atoms): 1,770 to 1,941 s each on 4 vCPUs (Intel Xeon).", "r²SCAN relaxation of the glass in our DFT code, 6 runs (118 atoms): 139 to 835 s each on 16 vCPUs (AMD EPYC).", "levels of the glass in our DFT code, once with HSE06 and twice with dielectric-dependent PBE0, 6 runs (118 atoms): 294 to 612 s each on 16 vCPUs (AMD EPYC).", "melt and quench of the insulator on the channel with PET-MAD, 10 runs (307 atoms): 700 to 2,262 s each on 16 vCPUs (AMD EPYC, Intel Xeon).", "r²SCAN relaxation of the stack in our DFT code, 10 runs (397 atoms): 352 to 1,038 s each on 16 vCPUs (AMD EPYC)."]}